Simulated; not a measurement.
{"formula": "K2AuAlCl6", "space_group": "C2", "property": "effective masses", "method": {"name": "r²SCAN+rVV10 without spin–orbit coupling or phonons, as the bare bands' conductivity masses, averaged over each edge's carriers at 300 K", "program": "The DFT code and BoltzTraP2 26.3.1", "known_error": "We have no test on bands as narrow as its holes', whose masses depend strongly on the functional, and whose real carriers often hop as small polarons, while in our tests the electrons' masses of 12 semiconductors were 8% off HSE06's."}, "notes": ["A carrier's mass is the harmonic mean over directions.", "The distance to the next band is the least at one k-point, among the states within 0.1 eV of the edge.", "Spin–orbit coupling on its heavy atoms can change the masses markedly.", "Values are capped at 50 mₑ. A heavier mass is only rough, and the interpolation's noise can make it far too light.", "Coordinates of k are in the reciprocal axes of the conventional cell.", "The remaining notes are on the crystal's structure and ground state.", "In our tests on compounds of Rh, Ir, Pd, Pt or Au with oxygen or a halogen, the gap in r²SCAN+rVV10 was typically 30 to 50% narrower than HSE06's, which may itself be too wide.", "With spin–orbit coupling a gap in r²SCAN+rVV10 is usually too narrow, so it needn't be nearer the real one than the gap without."], "structure": {"cell": {"a": 11.263, "b": 5.786, "c": 9.309, "beta": 97.88}, "sites": [["K", "4c", 0.2387, 0, 0.2172], ["Au", "2a", 0, 0.4932, 0], ["Al", "2b", 0, 0.0496, 0.5], ["Cl", "4c", 0.0213, 0.8403, 0.6924], ["Cl", "4c", 0.1531, 0.2668, 0.4889], ["Cl", "4c", 0.1953, 0.4959, 0.1013]], "relaxed_in": "r²SCAN+rVV10", "starting_structure": "a calculated one from the Alexandria database"}, "values": {"electron_mass_mₑ": 0.93, "electron_masses_by_direction_mₑ": {"at 20° from the normal to the bc plane": 0.59, "at 20° from c": 1.1, "along b": 1.5}, "electron_density_of_states_mass_mₑ": 0.96, "effective_density_of_conduction_states_at_300_K_per_cm3": 2.4e+19, "conduction_bottom_at": "Γ", "distance_to_the_next_conduction_band_eV": 1.08, "hole_mass_mₑ": 6.0, "hole_masses_by_direction_mₑ": {"along a": 2.6, "along b": 8.9, "normal to the ab plane": "over 50"}, "hole_density_of_states_mass_mₑ": 12, "effective_density_of_valence_states_at_300_K_per_cm3": 1e+21, "valence_top_at": "zone-boundary point k = (1, 0, 0)", "distance_to_the_next_valence_band_eV": 0.0}, "ground_state": {"method": "r²SCAN+rVV10", "program": "dft", "energy_above_hull_meV_per_atom": 43, "magnetic_order": "none"}, "notes_on_the_results": {"notes": ["Holes, whose edge lies at the zone-boundary point k = (1, 0, 0): 2.63 mₑ along a, 8.92 along b and 130 normal to the ab plane, with a harmonic mean of 5.99. Their density-of-states mass, with all bands and valleys, is 12.0 mₑ. At the edge's own wavevector, the next band lies 0.03 eV lower. Among the states within 0.1 eV of the edge, that vertical distance falls to zero.", "The remaining notes are on the crystal's structure and ground state.", "The crystal's relaxation began in space group P1 with 10 atoms in the primitive cell, and ended within 0.03 Å of the higher symmetry of space group C2."]}, "run_times": {"this_property": ["r²SCAN+rVV10 single point with band energies, 5 runs (10 atoms, 40 k-points): from 17 s (bands at 99 k-points) to 24 s (bands at 295 k-points) on 16 vCPUs, summing to 97 s.", "BoltzTraP2, band interpolation and Boltzmann transport (10 atoms, 3 bands, 619 irreducible k-points): 6 s on 4 vCPUs (AMD EPYC).", "Together these used 26 vCPU-minutes."]}}